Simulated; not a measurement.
{"series": "PF*, on the clean faces of conductors", "what_changes": "the face", "about": "These values are gathered from the members' own records, and the series may have further members that aren't given here. A pair of members is compared in the methods that have both. The methods disagree on it if two put it in opposite orders, each by more than any stated margin, and it's otherwise too close to tell if one is within that margin. Signs are counted likewise. A percentage is null where the mean size is within the margin. Agreement between methods doesn't show that they're right.", "quantities": [{"quantity": "the energy of HF(g) + PH3(g) → PF* + 2 H2(g), in eV", "methods_and_checks": ["Plane-wave PAW DFT. rev-vdW-DF2 made the structures and vibrations, from starts that learned potentials proposed, and r²SCAN+rVV10, optB88-vdW and RPBE are single points on those structures. optB88-vdW is close kin to rev-vdW-DF2, so their agreement shows little, and RPBE has no dispersion, so it binds large fragments too weakly. A star marks what is adsorbed. Each fragment is alone in its cell on a clean face, where a film that grows is crowded and rough. Energies are electronic, with no zero-point energy unless they say so. Against 9 binding energies of H, O and small molecules on Ru, Rh and Ir, derived from measurements, the mean absolute error was 0.33 eV (29% of the mean size) in rev-vdW-DF2, 0.49 (43%) in r²SCAN+rVV10, 0.33 (29%) in optB88-vdW and 0.29 (25%) in RPBE. In rev-vdW-DF2, all of them were too strong. RPBE's error is mostly that of NH₃ and two alkanes, which it binds too weakly or not at all. In rev-vdW-DF2, 7 differences between them of over 0.2 eV (0.61 on average) were 25% off, and 100% had the right sign. So rev-vdW-DF2 missed our pass mark (0.2 eV and 25%, with differences under 50% off and 85% right in sign). Trends between faces are barely tested. No measured case had a halogen, a precursor or a large ligand, or was on Mo or a compound."], "members": [{"member": "Co(0001)", "rev-vdW-DF2": -1.92, "r²SCAN+rVV10": -1.63, "optB88-vdW": -1.87, "RPBE": -1.16}, {"member": "CoAl(110)", "rev-vdW-DF2": -2.01, "r²SCAN+rVV10": -2.27, "optB88-vdW": -1.94, "RPBE": -1.41}, {"member": "CoSi(100)", "rev-vdW-DF2": -1.08, "r²SCAN+rVV10": -1.07, "optB88-vdW": -1.13, "RPBE": -0.54}, {"member": "CoSi₂(110)", "rev-vdW-DF2": -1.03, "r²SCAN+rVV10": -1.11, "optB88-vdW": -1.01, "RPBE": -0.49}, {"member": "CoSi₂(111)", "rev-vdW-DF2": -1.04, "r²SCAN+rVV10": -1.14, "optB88-vdW": -1.02, "RPBE": -0.54}, {"member": "CsCl-type RuSi(110)", "rev-vdW-DF2": -1.17, "r²SCAN+rVV10": -1.22, "optB88-vdW": -1.12, "RPBE": -0.49}, {"member": "Ir(111)", "rev-vdW-DF2": -2.7, "r²SCAN+rVV10": -3.06, "optB88-vdW": -2.61, "RPBE": -2.05}, {"member": "IrAl(110)", "rev-vdW-DF2": -2.05, "r²SCAN+rVV10": -2.11, "optB88-vdW": -2.07, "RPBE": -1.42}, {"member": "IrSi(011)", "rev-vdW-DF2": -1.57, "r²SCAN+rVV10": -1.65, "optB88-vdW": -1.53, "RPBE": -1.01}, {"member": "MnP-type RhSi(011)", "rev-vdW-DF2": -1.31, "r²SCAN+rVV10": -1.28, "optB88-vdW": -1.33, "RPBE": -0.75}, {"member": "Mo(110)", "note": "In DFT 1 of its 2 starts didn't stay whole, and the lowest of those became F* + P*, so this minimum may be a high and short-lived one, whose energy is no guide to how strongly the face binds it.", "rev-vdW-DF2": -2.67, "r²SCAN+rVV10": -2.87, "optB88-vdW": -2.64, "RPBE": -2.14}, {"member": "Mo₅Si₃(110)", "rev-vdW-DF2": -1.4, "r²SCAN+rVV10": -1.34, "optB88-vdW": -1.45, "RPBE": -0.8}, {"member": "NiAl(100)", "note": "In DFT 1 of its 2 starts didn't stay whole, and the lowest of those became F* + P*, so this minimum may be a high and short-lived one, whose energy is no guide to how strongly the face binds it.", "rev-vdW-DF2": -2.27, "r²SCAN+rVV10": -2.45, "optB88-vdW": -2.29, "RPBE": -1.83}, {"member": "NiAl(110)", "rev-vdW-DF2": -1.38, "r²SCAN+rVV10": -1.57, "optB88-vdW": -1.36, "RPBE": -0.78}, {"member": "NiSi(010)", "rev-vdW-DF2": -1.65, "r²SCAN+rVV10": -1.86, "optB88-vdW": -1.63, "RPBE": -1.12}, {"member": "NiSi(111)", "rev-vdW-DF2": -1.27, "r²SCAN+rVV10": -1.37, "optB88-vdW": -1.24, "RPBE": -0.73}, {"member": "NiSi₂(111)", "rev-vdW-DF2": -0.57, "r²SCAN+rVV10": -0.52, "optB88-vdW": -0.6, "RPBE": -0.07}, {"member": "Ni₂Al₃(10-11)", "rev-vdW-DF2": -1.84, "r²SCAN+rVV10": -1.95, "optB88-vdW": -1.86, "RPBE": -1.5}, {"member": "Pt(111)", "rev-vdW-DF2": -2.75, "r²SCAN+rVV10": -3.18, "optB88-vdW": -2.66, "RPBE": -2.03}, {"member": "PtSi(011)", "rev-vdW-DF2": -0.72, "r²SCAN+rVV10": -0.75, "optB88-vdW": -0.74, "RPBE": -0.17}, {"member": "Rh(100)", "rev-vdW-DF2": -3.54, "r²SCAN+rVV10": -3.89, "optB88-vdW": -3.45, "RPBE": -2.88}, {"member": "Rh(111)", "rev-vdW-DF2": -2.66, "r²SCAN+rVV10": -2.94, "optB88-vdW": -2.59, "RPBE": -2.0}, {"member": "Rh(211)", "rev-vdW-DF2": -3.35, "r²SCAN+rVV10": -3.74, "optB88-vdW": -3.22, "RPBE": -2.61}, {"member": "Ru(0001)", "rev-vdW-DF2": -2.69, "r²SCAN+rVV10": -2.92, "optB88-vdW": -2.62, "RPBE": -2.05}, {"member": "RuAl(100)", "note": "In DFT 1 of its 2 starts didn't stay whole, and the lowest of those became F* + P*, so this minimum may be a high and short-lived one, whose energy is no guide to how strongly the face binds it.", "rev-vdW-DF2": -1.13, "r²SCAN+rVV10": -0.95, "optB88-vdW": -1.17, "RPBE": -0.86}, {"member": "RuAl(110)", "rev-vdW-DF2": -2.35, "r²SCAN+rVV10": -2.53, "optB88-vdW": -2.31, "RPBE": -1.77}, {"member": "hexagonal MoSi₂(10-11)", "rev-vdW-DF2": -1.21, "r²SCAN+rVV10": -1.2, "optB88-vdW": -1.14, "RPBE": -0.58}, {"member": "tetragonal MoSi₂(110)", "rev-vdW-DF2": -1.44, "r²SCAN+rVV10": -1.5, "optB88-vdW": -1.41, "RPBE": -0.89}, {"member": "tetragonal MoSi₂(112)", "rev-vdW-DF2": -1.01, "r²SCAN+rVV10": -1.01, "optB88-vdW": -1.06, "RPBE": -0.52}, {"member": "β-Mo₂N(001)", "note": "In DFT 1 of its 2 starts didn't stay whole, and the lowest of those became F* + P*, so this minimum may be a high and short-lived one, whose energy is no guide to how strongly the face binds it.", "rev-vdW-DF2": -2.78, "r²SCAN+rVV10": -2.85, "optB88-vdW": -2.73, "RPBE": -2.1}, {"member": "δ-Ni₂Si(100)", "rev-vdW-DF2": -1.64, "r²SCAN+rVV10": -1.74, "optB88-vdW": -1.58, "RPBE": -1.04}], "agreement": {"margin": 0.05, "all methods but RPBE": {"on_each_member's_sign": {"agree": 31, "disagree": 0}, "on_each_pair's_order": {"agree": 423, "disagree": 15, "too_close_to_tell": 27}}, "all methods": {"on_each_member's_sign": {"agree": 31, "disagree": 0}, "on_each_pair's_order": {"agree": 408, "disagree": 28, "too_close_to_tell": 29}}, "r²SCAN+rVV10 against rev-vdW-DF2": {"on_each_member's_sign": {"agree": 31, "disagree": 0}, "on_each_pair's_order": {"agree": 431, "disagree": 10, "too_close_to_tell": 24}, "mean_difference": -0.112, "mean_absolute_difference_as_percent_of_the_mean_size": 8.4, "mean_absolute_difference_in_changes_between_members_as_percent_of_their_mean_size": 20.3}, "optB88-vdW against rev-vdW-DF2": {"on_each_member's_sign": {"agree": 31, "disagree": 0}, "on_each_pair's_order": {"agree": 434, "disagree": 0, "too_close_to_tell": 31}, "mean_difference": 0.0265, "mean_absolute_difference_as_percent_of_the_mean_size": 2.6, "mean_absolute_difference_in_changes_between_members_as_percent_of_their_mean_size": 6.2}, "RPBE against rev-vdW-DF2": {"on_each_member's_sign": {"agree": 31, "disagree": 0}, "on_each_pair's_order": {"agree": 416, "disagree": 10, "too_close_to_tell": 39}, "mean_difference": 0.576, "mean_absolute_difference_as_percent_of_the_mean_size": 31.8, "mean_absolute_difference_in_changes_between_members_as_percent_of_their_mean_size": 12.9}}}]}